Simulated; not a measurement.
{"formula": "Ca5UN4", "space_group": "C2/m", "property": "band gap", "method": {"name": "HSE06, without phonons or spin–orbit coupling", "program": "dft", "known_error": "We have no test on such magnets, and in our tests on four magnetic dioxides of actinides HSE06 missed the measured gap by 0.3 eV on average."}, "notes": ["Whether the gap is direct is judged in the zone of the magnetic cell, which is 4 times as large as the crystal's primitive cell and folds its bands.", "Spin–orbit coupling, which is left out, splits a partly filled f shell, and may change this gap markedly.", "The remaining notes are on the crystal's structure and ground state.", "A partly filled 5f shell has several states in r²SCAN, and a calculation can end in one that is up to 0.1 eV per atom above the lowest, with another gap and another ranking of the magnetic orders. In our tests against measurement, r²SCAN bound U₂N₃ too strongly, by 0.12 to 0.15 eV per atom, though it had UN's formation energy right.", "The ground state's moments on uranium are the spins alone, without the orbital moments that spin–orbit coupling brings. The real moments on uranium, and their order, may be quite different, or they may vanish.", "r²SCAN puts the filled 5f levels of uranium too high and the empty ones too low, so the real gap may be much wider than r²SCAN's.", "r²SCAN can choose the wrong magnetic order, or give one to a crystal that really has none."], "caution": "The crystal's structure or ground state is in some doubt; see the notes after the results.", "structure": {"cell": {"a": 15.274, "b": 3.559, "c": 7.201, "beta": 102.68}, "sites": [["Ca", "2a", 0, 0, 0], ["Ca", "4i", 0.3339, 0, 0.6467], ["Ca", "4i", 0.3379, 0, 0.196], ["U", "2c", 0, 0, 0.5], ["N", "4i", 0.1502, 0, 0.5697], ["N", "4i", 0.5, 0, 0.283]], "relaxed_in": "r²SCAN", "starting_structure": "a calculated one from the Alexandria database"}, "values": {"band_gap_eV": 0.65, "gap_type": "indirect", "least_direct_gap_eV": 0.73, "band_gap_with_spin_orbit_eV": null}, "ground_state": {"method": "r²SCAN", "program": "dft", "energy_above_hull_meV_per_atom": 37, "band_gap_eV": 0.64, "band_gap_with_spin_orbit_eV": 0.63, "magnetic_order": "antiferromagnetic"}, "notes_on_the_results": {"notes": ["HSE06 with spin–orbit coupling isn't set up here for magnets. The change that the coupling makes in r²SCAN would leave a gap of 0.63 eV, but what it does to this partly filled shell there needn't hold in HSE06.", "The remaining notes are on the crystal's structure and ground state.", "In its magnetic order, a distortion shifts atoms by up to 0.02 Å, which is averaged out in the structure that is given.", "The ground state's band edges weren't searched for again with spin–orbit coupling, so its gap with that may be too wide."]}, "run_times": {"this_property": ["HSE06 single point with band energies, 2 runs (40 atoms, 12 k-points, bands at 9 k-points, spin-polarised): 25 to 40 min each on 32 vCPUs (Intel Xeon).", "PBEsol+U single point, 2 runs (40 atoms, 4 k-points, spin-polarised): 66 s to 2.5 min each on 4 vCPUs (Intel Xeon).", "PBEsol+U search for the lowest filling of the orbitals (40 atoms, 4 k-points, spin-polarised, light settings): 85 s on 4 vCPUs (Intel Xeon).", "Together these used 35 vCPU-hours."]}}